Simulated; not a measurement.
{"formula": "CaGe2O5", "space_group": "Pbam", "property": "thermal expansion", "method": {"name": "the quasi-harmonic approximation to first order (Grüneisen's relation), by finite displacements in r²SCAN", "program": "The DFT code for the forces and stresses, with our own scripts for the phonons and their sums", "known_error": "In our test of r²SCAN on 31 insulators without moments, mostly simple and all bonded in three dimensions, the mean coefficient near 300 K was typically 9% from the measured one, and nine in ten were within 20%, while the seven whose axes were compared, all uniaxial, were typically 1 × 10⁻⁶/K off along an axis and 4 at worst, which a crystal that expands more may exceed."}, "notes": ["The phonons are frozen waves at 2 special wavevectors, in supercells of up to 64 atoms, with the crystal pulled and pushed by up to 0.8%.", "The modes and the stiffness are kept as at 0 K, so above 300 K a real crystal's coefficient usually rises further than these do.", "The full quasi-harmonic approximation, which lets the crystal soften as it swells and here, as a simplification, takes each frequency as a straight line in the strain, tends to overshoot in insulators.", "The listed modes are at the volume of 0 K, and their Grüneisen parameters are for pressure from all sides. A single mode's is less sure than a group's, above all at a low frequency.", "Left out are defects, melting and other changes of phase, and any anharmonicity beyond the modes' shift with strain.", "A mean coefficient is over the directions, and at one temperature unless a range is named. The bulk moduli are Reuss's bound. Those at 0 and 300 K are the static lattice's at those temperatures' volumes, so they have only the softening that comes from swelling. The modes are grouped by frequency, and their Grüneisen parameters are weighted by heat capacity. Those, the thermal pressures and any compliances are at the volume of 0 K with zero-point motion, and the mean coefficient is the thermal pressure over three times the modulus there.", "Wavevectors q are in the reciprocal axes of the conventional cell.", "The remaining notes are on the crystal's structure and ground state.", "The measured crystal that matches it was made under high pressure, and may be only metastable at normal pressure.", "The gap in r²SCAN is typically 20 to 30% too narrow, by our tests."], "values": {"mean_linear_expansion_at_300_K_1e-6_per_K": 7.1, "expansion_by_axis_at_300_K_1e-6_per_K": {"a": 11.2, "b": 2.9, "c": 7.0}, "thermal_pressure_by_axis_at_300_K_MPa_per_K": {"a": 3.3, "b": 3.0, "c": 3.6}, "compliances_at_0_K_per_TPa": {"S11": 5.78, "S22": 3.6, "S33": 3.46, "S12": -1.45, "S13": -0.97, "S23": -0.82}, "mean_linear_expansion_by_temperature_1e-6_per_K": {"100 K": 2.3, "200 K": 5.3, "300 K": 7.1, "400 K": 8.0, "500 K": 8.5, "700 K": 9.0, "1000 K": 9.3, "1300 K": 9.5}, "mean_linear_expansion_from_300_to_1000_K_1e-6_per_K": 8.7, "fully_quasi_harmonic_expansion_at_300_K_1e-6_per_K": 7.2, "mean_gruneisen_parameter_at_300_K": 1.21, "mean_frequency_by_third_of_the_modes_cm-1": {"lowest": 198, "middle": 386, "highest": 635}, "gruneisen_parameter_by_third_of_the_modes": {"lowest": 1.3, "middle": 1.2, "highest": 1.1}, "part_of_mean_expansion_by_third_of_the_modes_1e-6_per_K": {"lowest": 3.1, "middle": 2.4, "highest": 1.5}, "thermal_pressure_at_300_K_MPa_per_K": 3.3, "zero_point_swelling_percent_of_volume": 0.83, "volume_at_300_K_Å3_per_atom": 10.97, "density_at_300_K_g_per_cm3": 5.02, "static_bulk_modulus_GPa": 162, "bulk_modulus_at_0_K_GPa": 157, "bulk_modulus_at_300_K_GPa": 155, "heat_capacity_at_constant_pressure_at_300_K_J_per_K_mol_atoms": 18.2, "specific_heat_at_300_K_J_per_g_K": 0.548, "calculated_wavevectors": [{"at": "q = (0, 1/2, 0)", "percent_of_zone": 50.0, "modes_as_cm-1_and_gruneisen_parameter": [[80, 0.7], [80, 0.7], [82, 0.9], [82, 0.9], [136, 1.2], [136, 1.2], [149, 0.9], [149, 0.9], [160, 0.9], [160, 0.9], [161, 0.9], [161, 0.9], [197, 1.5], [197, 1.5], [199, 1.7], [199, 1.7], [212, 1.66], [212, 1.66], [218, 2.04], [218, 2.04], [229, 1.05], [229, 1.05], [232, 0.97], [232, 0.97], [247, 1.27], [247, 1.27], [248, 2.2], [248, 2.2], [262, 1.12], [262, 1.12], [276, 1.5], [276, 1.5], [280, 1.43], [280, 1.43], [297, 1.76], [297, 1.76], [297, 0.8], [297, 0.8], [312, 0.94], [312, 0.94], [316, 1.21], [316, 1.21], [360, 0.85], [360, 0.85], [390, 0.87], [390, 0.87], [394, 0.8], [394, 0.8], [401, 1.59], [401, 1.59], [408, 0.97], [408, 0.97], [431, 1.46], [431, 1.46], [437, 1.47], [437, 1.47], [442, 1.03], [442, 1.03], [444, 1.59], [444, 1.59], [473, 1.09], [473, 1.09], [487, 1.33], [487, 1.33], [502, 1.52], [502, 1.52], [524, 0.96], [524, 0.96], [534, 1.08], [534, 1.08], [551, 0.85], [551, 0.85], [567, 1.23], [567, 1.23], [573, 0.88], [573, 0.88], [599, 1.8], [599, 1.8], [599, 1.04], [599, 1.04], [647, 1.24], [647, 1.24], [650, 0.75], [650, 0.75], [683, 1.11], [683, 1.11], [710, 1.06], [710, 1.06], [723, 0.89], [723, 0.89], [741, 1.17], [741, 1.17], [775, 1.0], [775, 1.0], [783, 1.45], [783, 1.45]]}, {"at": "q = (0, 1/2, 1/2)", "percent_of_zone": 50.0, "modes_as_cm-1_and_gruneisen_parameter": [[128, 1.5], [128, 1.5], [133, 1.1], [133, 1.1], [140, 1.0], [140, 1.0], [144, 1.0], [144, 1.0], [164, 0.6], [164, 0.6], [170, 1.05], [170, 1.05], [194, 1.79], [194, 1.79], [194, 1.02], [194, 1.02], [213, 1.71], [213, 1.71], [224, 1.27], [224, 1.27], [227, 1.32], [227, 1.32], [242, 0.97], [242, 0.97], [251, 2.2], [251, 2.2], [257, 0.66], [257, 0.66], [278, 1.76], [278, 1.76], [278, 1.41], [278, 1.41], [291, 1.95], [291, 1.95], [296, 1.2], [296, 1.2], [302, 0.97], [302, 0.97], [303, 1.37], [303, 1.37], [318, 1.02], [318, 1.02], [330, 1.46], [330, 1.46], [366, 0.65], [366, 0.65], [387, 0.71], [387, 0.71], [404, 0.77], [404, 0.77], [411, 1.65], [411, 1.65], [425, 1.45], [425, 1.45], [443, 0.79], [443, 0.79], [458, 1.36], [458, 1.36], [459, 1.27], [459, 1.27], [483, 1.34], [483, 1.34], [498, 1.5], [498, 1.5], [508, 1.08], [508, 1.08], [511, 1.06], [511, 1.06], [531, 1.09], [531, 1.09], [548, 1.17], [548, 1.17], [558, 1.24], [558, 1.24], [570, 0.85], [570, 0.85], [595, 1.63], [595, 1.63], [636, 0.81], [636, 0.81], [645, 1.49], [645, 1.49], [675, 0.9], [675, 0.9], [678, 0.95], [678, 0.95], [715, 0.91], [715, 0.91], [724, 1.18], [724, 1.18], [740, 1.02], [740, 1.02], [741, 0.98], [741, 0.98], [777, 1.53], [777, 1.53]]}]}, "measured": ["Measured on CaGe2O5 (phase not stated): density 4.86 g/cm³.", "Measured on CaGe2O5 (P1): volume 11.28 Å³/atom (diffraction)."], "structure": {"cell": {"a": 7.314, "b": 8.294, "c": 5.722}, "sites": [["Ca", "4g", 0.1352, 0.3337, 0], ["Ge", "4e", 0, 0, 0.2466], ["Ge", "4h", 0.1086, 0.6458, 0.5], ["O", "4f", 0, 0.5, 0.2918], ["O", "4g", 0.1573, 0.0552, 0], ["O", "4h", 0.1567, 0.0719, 0.5], ["O", "8i", 0.1057, 0.7926, 0.2602]], "relaxed_in": "r²SCAN", "starting_structure": "a measured one from the Crystallography Open Database"}, "ground_state": {"method": "r²SCAN", "program": "dft", "energy_above_hull_meV_per_atom": 0, "magnetic_order": "none"}, "notes_on_the_results": {"notes": ["As a check, a set that samples the zone more coarsely (one special wavevector, in a supercell of 64 atoms) gives a mean coefficient of 7.1 × 10⁻⁶/K and a mean Grüneisen parameter of 1.22, both at 300 K. Along an axis the two sets' coefficients differ by up to 0.3 × 10⁻⁶/K. Both sets were chosen by the learned potentials PET-OMAD and PET-MAD, which give 7.9 and 7.0 × 10⁻⁶/K for the mean coefficient at 300 K, on structures that the potentials relaxed and DFT didn't.", "In the coarser set of wavevectors, the Grüneisen parameters of the groups of modes differ by up to 0.01, and their mean frequencies by up to 2%.", "No mode at these wavevectors has a negative Grüneisen parameter.", "In DFT the crystal has no imaginary mode at the wavevectors that were calculated for these numbers, near the volume that zero-point motion gives it. It is stable throughout the zone in the learned potentials PET-OMAD, PET-MAD and PET-OMat, on structures that the potentials relaxed and DFT didn't.", "A separate calculation of its harmonic spectrum, by frozen waves, found no imaginary mode at its own wavevectors."]}, "run_times": {"this_property": ["The learned potential PET-OMAD, relaxation, and quasi-harmonic phonons in supercells (32-atom unit cell): 2.9 min on 16 vCPUs (Intel Xeon).", "The learned potential PET-MAD, relaxation, and quasi-harmonic phonons in supercells (32-atom unit cell): 5.7 min on 16 vCPUs (AMD EPYC).", "The learned potential PET-OMat, relaxation, and quasi-harmonic phonons in supercells (32-atom unit cell): 4.2 min on 16 vCPUs (AMD EPYC).", "r²SCAN single point, 42 runs (32 atoms, 72 k-points): 14 to 27 s each on 4 vCPUs (AMD EPYC), summing to 15 min.", "r²SCAN single point, 240 runs (64 atoms): from 10 s (12 k-points) to 28 s (18 k-points) on 16 vCPUs (AMD EPYC), summing to 74 min.", "Together these used 24 vCPU-hours."]}}